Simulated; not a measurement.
{"formula": "Tm", "space_group": "P6_3/mmc", "property": "the elastic constants, and the bulk, shear and Young's moduli, in a hybrid", "method": {"name": "small strains in a hybrid, starting from the crystal as relaxed in r²SCAN0", "program": "dft", "run_in": "r²SCAN0", "by_quantity": ["elastic constant C₁₁, elastic constant C₁₂, elastic constant C₁₃, elastic constant C₃₃, elastic constant C₄₄, elastic constant C₆₆, isotropic Poisson's ratio, isotropic shear modulus, isotropic Young's modulus: r²SCAN0; perhaps far from converged in the k-mesh"], "in_general": "The crystal is strained slightly along each independent direction, in the hybrid that relaxed it and its own magnetic order. Each cell's atoms are relaxed on a coarse k-mesh, and r²SCAN's change of stress on a fine one corrects for that, except in a magnetic or correlated insulator, or where a strain nearly closes r²SCAN's gap. The moduli are Hill's means at 0 K. The DFT code relaxes the crystal and each strained cell's atoms, and gives the stresses. Our own scripts combine them and fit the constants.", "caveats": ["A hybrid's shear constants of a metal may be far from converged on this k-mesh, and any instability may be the mesh's. In one test in PBE0, C₁₁ − C₁₂ ran from −29 to +86 GPa over five meshes.", "Our PAW files hold the 4f electrons of Tm in the core, as those of a trivalent ion, so its 4f moments and levels are left out unless a method treats that shell by name."]}, "caution": "Some of these results are doubtful; see the notes after them.", "structure": {"cell": {"a": 3.543, "c": 5.71}, "sites": [["Tm", "2c", "1/3", "2/3", 0.25]], "relaxed_in": "r²SCAN0", "starting_structure": "a measured one from the Crystallography Open Database"}, "values": {"bulk_modulus_in_GPa": 49, "shear_modulus_in_GPa": 41, "Young's_modulus_in_GPa": 96}, "notes_on_the_results": {"notes": ["The DFT code strained the relaxed crystal in r²SCAN0. Its largest moment is 0.40 μB. Its stresses are corrected for a coarse k-mesh by runs of r²SCAN. r²SCAN has next to no gap there, so that correction is rough. With unscreened exchange a metal's shear constants may be further off. In our tests of HSE06 on six metals, a third fewer k-points along each axis of the coarse mesh moved the bulk modulus by up to 1% and the shear modulus by up to 17%. None of the six had moments, and a magnet's moduli may move more. HSE06 is poor for d metals. In a magnetic alloy or element, r²SCAN0 has several states of the d orbitals, and one of lower symmetry may lie below this one. In our tests in HSE06 one did in four of eight such metals, by 0.04 to 0.21 eV per atom.", "Elastic constants in GPa (atoms relaxed under strains of about 2%, x along a and y in the plane of a and b): C₁₁ = 105, C₁₂ = 33.2, C₁₃ = 11.8, C₃₃ = 121, C₄₄ = 39.7.", "A polycrystal, by Hill's mean: bulk modulus 49.3 GPa, shear modulus 40.7 GPa, Young's modulus 95.7 GPa, Poisson's ratio 0.18.", "Held at the hybrid's lattice and not its own, and with its atoms relaxed, r²SCAN gives a bulk modulus of 43.7 GPa and a shear modulus of 32.6 GPa."], "on_the_method": {"caveats": ["The DFT code strained the relaxed crystal in r²SCAN0. Its largest moment is 0.40 μB. Its stresses are corrected for a coarse k-mesh by runs of r²SCAN.", "r²SCAN has next to no gap there, so that correction is rough. With unscreened exchange a metal's shear constants may be further off. In our tests of HSE06 on six metals, a third fewer k-points along each axis of the coarse mesh moved the bulk modulus by up to 1% and the shear modulus by up to 17%.", "None of the six had moments, and a magnet's moduli may move more. HSE06 is poor for d metals. In a magnetic alloy or element, r²SCAN0 has several states of the d orbitals, and one of lower symmetry may lie below this one. In our tests in HSE06 one did in four of eight such metals, by 0.04 to 0.21 eV per atom."]}}, "run_times": {"this_calculation": ["r²SCAN relaxation in a fixed cell for the elastic constants, 5 runs (2 atoms, 7,935 k-points, spin-polarised): from 9 s (1 step) to 2.3 min (3 steps) on 16 vCPUs, summing to 3.9 min.", "r²SCAN0 relaxation in a fixed cell for the elastic constants, 5 runs (2 atoms, 847 k-points, spin-polarised, 1 step): 2.1 to 13 min each on 16 vCPUs, summing to 29 min.", "r²SCAN single point for the elastic constants, 13 runs (2 atoms, spin-polarised): from 14 s (847 k-points) to 76 s (7,935 k-points) on 4 vCPUs (Intel Xeon), summing to 7.9 min.", "r²SCAN single point for the elastic constants, 2 runs (2 atoms, 7,935 k-points, spin-polarised): 32 to 41 s each on 16 vCPUs (AMD EPYC).", "r²SCAN0 single point for the elastic constants, 2 runs (2 atoms, 1,176 k-points, spin-polarised): 2.2 to 7.0 min each on 16 vCPUs.", "r²SCAN0 single point for the elastic constants, unfinished (2 atoms, 1,176 k-points, spin-polarised): 5.0 h on 16 vCPUs (Intel Xeon).", "Together these used 92 vCPU-hours."]}}